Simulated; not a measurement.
{"formula": "Ca3InBi2N", "space_group": "Immm", "property": "band gap", "method": {"name": "HSE06, without phonons or spin–orbit coupling, but for the values that name the coupling", "program": "dft", "known_error": "In our tests HSE06 closed several narrow gaps, of up to 0.3 eV, and an optical one of 0.75 eV. A zero can also be false where the real crystal has a lower symmetry."}, "notes": ["The calculation keeps the crystal's symmetry, so it could miss a gap that needs orbitals or charges to order, or atoms to pair."], "structure": {"cell": {"a": 4.662, "b": 4.759, "c": 16.047}, "sites": [["Ca", "2a", 0, 0, 0], ["Ca", "4j", 0.5, 0, 0.3469], ["In", "2c", 0.5, 0.5, 0], ["Bi", "4j", 0.5, 0, 0.1421], ["N", "2d", 0.5, 0, 0.5]], "relaxed_in": "r²SCAN+rVV10", "starting_structure": "a calculated one from the Alexandria database"}, "values": {"band_gap_eV": 0.0, "band_gap_with_spin_orbit_eV": 0.0}, "ground_state": {"method": "r²SCAN+rVV10", "program": "dft", "energy_above_hull_meV_per_atom": 39, "band_gap_eV": 0.0, "band_gap_with_spin_orbit_eV": 0.0, "magnetic_order": "none"}, "notes_on_the_results": {"notes": ["The valence and conduction bands overlap, by at least 0.50 eV.", "When HSE06 is made self-consistent with spin–orbit coupling, any gap is still under 0.05 eV."]}, "run_times": {"this_property": ["HSE06 single point with band energies (7 atoms, 128 k-points, bands at 4 k-points): 26 s on 16 vCPUs (AMD EPYC).", "HSE06+SOC single point with band energies (7 atoms, 128 k-points, bands at 2 k-points): 2.8 min on 16 vCPUs (AMD EPYC).", "Together these used 51 vCPU-minutes."]}}